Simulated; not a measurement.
{"formula": "CuAgAu4", "space_group": "C2/m", "property": "relaxed structure and formation energy", "method": {"name": "r²SCAN", "program": "dft", "known_error": "On alloys and other crystals with few anions or none in our tests, it missed measured formation enthalpies by 0.05 eV per atom and volumes by 1.5% on average. Its competing phases and elements may have used any of our builds. Put on one zero, their energies agreed within 0.13 meV per atom in nine of ten, but about one magnetic run in fifty ended in another state."}, "notes": ["A learned potential took the relaxation's first steps, and DFT finished it. No distortion of lower symmetry was looked for, except any that an order of spins or orbitals brings, so the crystal may be unstable against one.", "The values with spin–orbit coupling rest on a further run, with no atom moved. All the others leave it out.", "The hull is built from a list of measured and predicted phases of these elements, in the same method. Most of those were relaxed by a learned potential and then loosely by DFT, which in a few left the potential's cell as it was.", "In our tests the cohesive energies of 22 transition metals missed by 0.4 eV per atom on average, and a compound carries its elements' errors in proportion.", "The states at the Fermi level are averaged over about 0.1 eV.", "A label such as Au1 counts that element's sites, in the structure's order.", "The formation energy is relative to fcc Cu, fcc Ag and fcc Au.", "Our list of phases has no other structure of this formula, so none was compared."], "structure": {"cell": {"a": 9.115, "b": 4.011, "c": 5.745, "beta": 108.73}, "sites": [["Cu", "2a", 0, 0, 0], ["Ag", "2c", 0, 0, 0.5], ["Au", "4i", 0.3331, 0, 0.1639], ["Au", "4i", 0.3402, 0, 0.6771]], "relaxed_in": "r²SCAN", "before_relaxation": {"source": "a calculated one from the Alexandria database", "space_group": "C2/m", "cell": {"a": 9.312, "b": 4.02, "c": 5.844, "beta": 109.54}, "sites": [["Cu", "2a", 0, 0, 0], ["Ag", "2c", 0, 0, 0.5], ["Au", "4i", 0.3338, 0, 0.1637], ["Au", "4i", 0.3397, 0, 0.677]]}}, "values": {"formation_energy_eV_per_atom": -0.029, "energy_above_hull_meV_per_atom": 29, "cohesive_energy_eV_per_atom": 3.44, "band_gap_eV": 0.0, "states_at_fermi_level_per_eV_per_atom": 0.26, "unenhanced_sommerfeld_coefficient_mJ_per_K2_per_mol_of_atoms": 0.61, "density_g_per_cm3": 16.02, "volume_Å3_per_atom": 16.58, "magnetic_order": "none", "formation_energy_with_spin_orbit_eV_per_atom": -0.032, "band_gap_with_spin_orbit_eV": 0.0, "states_at_fermi_level_with_spin_orbit_per_eV_per_atom": 0.27, "dimensions_of_bonding": 3, "is_polar": false, "nearest_neighbours_Å": {"Cu–Au": 2.8, "Au–Au": 2.82, "Ag–Au": 2.85}, "neighbours": {"Cu": "10 Au (4 at 2.80, 4 at 2.85 and 2 at 2.88 Å) and 2 Ag at 2.87 Å [cuboctahedron]", "Ag": "10 Au (4 at 2.85, 4 at 2.86 and 2 at 2.94 Å) and 2 Cu at 2.87 Å [cuboctahedron]", "Au1": "7 Au at 2.82 to 2.93 Å, 3 Cu (2 at 2.85 and 1 at 2.88 Å) and 2 Ag at 2.86 Å [cuboctahedron]", "Au2": "2 Cu at 2.80 Å, 7 Au at 2.82 to 2.95 Å and 3 Ag (2 at 2.85 and 1 at 2.94 Å) [cuboctahedron]"}, "lowest_mixture_of_other_formulas": [{"formula": "AgAu3", "space_group": "Pm-3m", "share_of_atoms": 0.667, "formation_energy_eV_per_atom": -0.06, "structure_is_from": "the Materials Project"}, {"formula": "CuAu", "space_group": "P4/mmm", "share_of_atoms": 0.333, "formation_energy_eV_per_atom": -0.055, "structure_is_from": "the Materials Project"}], "energy_above_that_mixture_meV_per_atom": 29}, "notes_on_the_results": {"notes": ["No lower state came from starting with parallel spins."]}, "run_times": {"relaxation_and_ground_state": ["The learned potential PET-MAD, first guess at the structure, which DFT may not use (6 atoms): 9 s on 4 vCPUs (Intel Xeon).", "r²SCAN single point, 5 runs (6 atoms): from 10 s (100 k-points, spin-polarised) to 24 s (972 k-points) on 4 vCPUs (AMD EPYC), summing to 78 s.", "r²SCAN relaxation, 2 runs (6 atoms): 14 s (420 k-points, 8 steps) and 18 s (972 k-points, 7 steps) on 16 vCPUs (AMD EPYC).", "r²SCAN single point with band energies (6 atoms, 480 k-points, bands at 596 k-points): 15 s on 16 vCPUs (AMD EPYC).", "r²SCAN single point with density of states (6 atoms, 240 k-points, 1,920-point k-mesh for the density of states): 8 s on 16 vCPUs (AMD EPYC).", "r²SCAN+SOC single point with density of states (6 atoms, 240 k-points, 1,920-point k-mesh for the density of states): 42 s on 16 vCPUs (AMD EPYC).", "Together these used 32 vCPU-minutes."]}}